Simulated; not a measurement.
{"series": "Ru adatoms on TiN(111), with different endings", "what_changes": "the surface's ending", "about": "These values are gathered from the members' own records, and the series may have further members that aren't given here. A pair of members is compared in the methods that have both. The methods disagree on it if two put it in opposite orders, each by more than any stated margin, and it's otherwise too close to tell if one is within that margin. Signs are counted likewise. A percentage is null where the mean size is within the margin. Agreement between methods doesn't show that they're right.", "quantities": [{"quantity": "barrier for hopping, in the easiest direction, in eV", "methods_and_checks": ["Plane-wave PAW in the DFT code. Sites and paths were searched on a learned potential that was corrected to each member's first method, and were converged in every semilocal one, while any hybrid's values are single points. A barrier for hopping is the highest saddle on the lowest route that was found from the adatom's lowest site to a copy of it, less that site's energy. On flat faces, mostly of metals, r²SCAN+rVV10's barriers have a median error of 26% against 87 measurements, which misses our mark of 20%. Only 9 of them weren't on metals."], "members": [{"member": "TiN(111), with a full layer of F in the places of the next N", "r²SCAN+rVV10": 1.102, "rev-vdW-DF2": 1.093, "RPBE": 1.118}, {"member": "TiN(111), with a full layer of O in the places of the next N", "r²SCAN+rVV10": 0.724, "rev-vdW-DF2": 0.762, "RPBE": 0.618}, {"member": "bare TiN(111), ending in Ti", "note": "Its own record lists a doubt.", "rev-vdW-DF2": 0.246, "r²SCAN+rVV10": 0.306, "RPBE": 0.243}], "agreement": {"margin": 0.02, "all methods": {"on_each_member's_sign": {"agree": 3, "disagree": 0}, "on_each_pair's_order": {"agree": 3, "disagree": 0}}, "rev-vdW-DF2 against r²SCAN+rVV10": {"on_each_member's_sign": {"agree": 3, "disagree": 0}, "on_each_pair's_order": {"agree": 3, "disagree": 0}, "mean_difference": -0.0103, "mean_absolute_difference_as_percent_of_the_mean_size": 5.0, "mean_absolute_difference_in_changes_between_members_as_percent_of_their_mean_size": 12.3}, "RPBE against r²SCAN+rVV10": {"on_each_member's_sign": {"agree": 3, "disagree": 0}, "on_each_pair's_order": {"agree": 3, "disagree": 0}, "mean_difference": -0.051, "mean_absolute_difference_as_percent_of_the_mean_size": 8.7, "mean_absolute_difference_in_changes_between_members_as_percent_of_their_mean_size": 15.3}}}, {"quantity": "adsorption energy, in eV", "methods_and_checks": ["Plane-wave PAW in the DFT code. Sites and paths were searched on a learned potential that was corrected to each member's first method, and were converged in every semilocal one, while any hybrid's values are single points. An adsorption energy is from the clean slab and the free atom, and is negative where the atom binds. Against 26 measured adsorption energies of metal atoms, nearly all on metals, r²SCAN+rVV10's median error is 26% (0.53 eV; always guessing the measured median gives 15%), and it binds too strongly in 21. That misses our mark of 10%."], "members": [{"member": "TiN(111), with a full layer of F in the places of the next N", "r²SCAN+rVV10": -2.599, "rev-vdW-DF2": -3.014, "RPBE": -1.929}, {"member": "TiN(111), with a full layer of NH in the places of the next N", "note": "Its own record lists a doubt, and the adatom is only metastable on the surface. A rearranged structure has an adsorption energy of -4.42 eV in r²SCAN+rVV10. Its lowest site has opened a bond of the surface's caps.", "r²SCAN+rVV10": -3.678, "rev-vdW-DF2": -4.271, "RPBE": -3.064}, {"member": "TiN(111), with a full layer of O in the places of the next N", "r²SCAN+rVV10": -2.89, "rev-vdW-DF2": -3.217, "RPBE": -2.107}, {"member": "TiN(111), with a full layer of O in the places of the next N, and H on one O in three", "note": "Its own record lists a doubt, and the adatom is only metastable on the surface. A rearranged structure has an adsorption energy of -3.88 eV in r²SCAN+rVV10. Its lowest site has opened a bond of the surface's caps.", "r²SCAN+rVV10": -3.162, "rev-vdW-DF2": -3.588, "RPBE": -2.373}, {"member": "bare TiN(111), ending in Ti", "note": "Its own record lists a doubt.", "rev-vdW-DF2": -7.025, "r²SCAN+rVV10": -6.332, "RPBE": -5.989}], "agreement": {"margin": 0.02, "all methods": {"on_each_member's_sign": {"agree": 5, "disagree": 0}, "on_each_pair's_order": {"agree": 10, "disagree": 0}}, "rev-vdW-DF2 against r²SCAN+rVV10": {"on_each_member's_sign": {"agree": 5, "disagree": 0}, "on_each_pair's_order": {"agree": 10, "disagree": 0}, "mean_difference": -0.491, "mean_absolute_difference_as_percent_of_the_mean_size": 13.2, "mean_absolute_difference_in_changes_between_members_as_percent_of_their_mean_size": 11.0}, "RPBE against r²SCAN+rVV10": {"on_each_member's_sign": {"agree": 5, "disagree": 0}, "on_each_pair's_order": {"agree": 10, "disagree": 0}, "mean_difference": 0.64, "mean_absolute_difference_as_percent_of_the_mean_size": 17.1, "mean_absolute_difference_in_changes_between_members_as_percent_of_their_mean_size": 12.9}}}]}